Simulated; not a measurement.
{"formula": "Li2CO3", "space_group": "C2/c", "property": "spin–orbit splittings at the band edges", "method": {"name": "r²SCAN with spin–orbit coupling", "program": "dft", "known_error": "In our tests on 11 semiconductors with no atom heavier than tellurium, r²SCAN's split-off energies were typically 5% under the measured ones (in Carrier and Wei, arXiv:cond-mat/0403409), while its gaps are usually too narrow, and its spin splittings have had only one test against measurement (Sakano et al., arXiv:1205.3005)."}, "notes": ["The bands, and so the gap, were made self-consistent with spin–orbit coupling, with no atom moved.", "The crystal has an inversion, which with time reversal keeps every level twofold, so no band's spins are split.", "Coordinates of k are in the reciprocal axes of the conventional cell.", "The remaining notes are on the crystal's structure and ground state.", "The gap in r²SCAN is typically 20 to 30% too narrow, by our tests."], "caution": "The crystal's structure or ground state is in some doubt; see the notes after the results.", "values": {"r²SCAN_gap_without_the_coupling_eV": 5.84, "r²SCAN_gap_with_the_coupling_eV": 5.84, "valence_top_at": "near k = (0, 0.67, 0)", "conduction_bottom_at": "near k = (0.22, 0, −0.08)", "valence_spin_splitting_meV": 0, "valence_spin_splitting_coefficient_α_eV_Å": 0, "conduction_spin_splitting_meV": 0, "conduction_spin_splitting_coefficient_α_eV_Å": 0}, "measured": ["Measured: optical gap 7.5 eV (roughly, between 7.1 and 7.6 eV by the onset's assumed shape, at 295 K, by reflection electron energy loss spectroscopy)."], "structure": {"cell": {"a": 8.313, "b": 4.971, "c": 6.127, "beta": 114.12}, "sites": [["Li", "8f", 0.1971, 0.0523, 0.3368], ["C", "4e", 0, 0.5659, 0.25], ["O", "4e", 0, 0.8219, 0.25], ["O", "8f", 0.1467, 0.4352, 0.3135]], "relaxed_in": "r²SCAN", "starting_structure": "a measured one from the Crystallography Open Database"}, "ground_state": {"method": "r²SCAN", "program": "dft", "energy_above_hull_meV_per_atom": 0, "magnetic_order": "none"}, "notes_on_the_results": {"notes": ["Without the coupling, neither edge is a threefold level that lies clear of the other bands, so no split-off energy is given.", "The remaining notes are on the crystal's structure and ground state.", "Learned potentials relaxed some other structures of this formula and put them higher, and DFT didn't calculate them, so one may still be lower."]}, "run_times": {"this_property": ["r²SCAN+SOC single point with band energies (12 atoms, 72 k-points, with a search for the band edges over many further k-points): 6 s on 16 vCPUs (AMD EPYC)."]}}